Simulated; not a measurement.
{"formula": "Ti4Sn(PO4)6", "space_group": "R-3", "property": "spin–orbit splittings at the band edges", "method": {"name": "r²SCAN with spin–orbit coupling", "program": "dft", "known_error": "In our tests on 11 semiconductors with no atom heavier than tellurium, r²SCAN's split-off energies were typically 5% under the measured ones (in Carrier and Wei, arXiv:cond-mat/0403409), while its gaps are usually too narrow, and its spin splittings have had only one test against measurement (Sakano et al., arXiv:1205.3005)."}, "notes": ["The bands, and so the gap, were made self-consistent with spin–orbit coupling, with no atom moved.", "The crystal has an inversion, which with time reversal keeps every level twofold, so no band's spins are split.", "Coordinates of k are in the reciprocal axes of the conventional cell.", "The remaining notes are on the crystal's structure and ground state.", "The gap in r²SCAN is typically 20 to 30% too narrow, by our tests."], "values": {"r²SCAN_gap_without_the_coupling_eV": 2.9, "r²SCAN_gap_with_the_coupling_eV": 2.9, "valence_top_at": "zone-boundary point k = (0, 0, 1.5)", "conduction_bottom_at": "near k = (0.63, −0.48, 0.6)", "valence_spin_splitting_meV": 0, "valence_spin_splitting_coefficient_α_eV_Å": 0, "conduction_spin_splitting_meV": 0, "conduction_spin_splitting_coefficient_α_eV_Å": 0}, "structure": {"cell": {"a": 8.359, "c": 22.544}, "sites": [["Ti", "6c", 0, 0, 0.1492], ["Ti", "6c", 0, 0, 0.3555], ["Sn", "3a", 0, 0, 0], ["P", "18f", 0.0037, 0.2856, 0.7479], ["O", "18f", 0.0102, 0.1855, 0.09], ["O", "18f", 0.0118, 0.8172, 0.194], ["O", "18f", 0.0684, 0.2169, 0.4013], ["O", "18f", 0.0729, 0.2158, 0.697]], "relaxed_in": "r²SCAN", "starting_structure": "a guess, made by putting other elements into another crystal's structure, and relaxing or resizing it with learned potentials"}, "ground_state": {"method": "r²SCAN", "program": "dft", "energy_above_hull_meV_per_atom": 0, "magnetic_order": "none"}, "notes_on_the_results": {"notes": ["Without the coupling, neither edge is a threefold level that lies clear of the other bands, so no split-off energy is given."]}, "run_times": {"this_property": ["r²SCAN+SOC single point with band energies (35 atoms, 25 k-points, with a search for the band edges over many further k-points): 28 s on 16 vCPUs (AMD EPYC)."]}}